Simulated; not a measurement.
{"formula": "AuSc6Se5", "space_group": "C2/m", "property": "electric field gradients and quadrupole couplings", "method": {"name": "r²SCAN", "program": "dft", "known_error": "These runs use's own PAW data, which differ from the ground state's."}, "notes": ["The gradients are for atoms at rest. Vzz is the tensor's principal value of largest size. A coupling is the size of eQVzz/h, for the isotope's tabulated quadrupole moment Q (Stone, IAEA, INDC(NDS)-0833, 2021). A site's number counts its element's sites in the structure's order.", "Spin–orbit coupling is left out, which can move the gradients at and beside Au. In our tests it moved some heavy elements' by next to nothing, and Bi's in Bi₂Se₃ by over half."], "caution": "Some of these results are doubtful; see the notes after them.", "structure": {"cell": {"a": 6.734, "b": 11.65, "c": 6.723, "beta": 109.38}, "sites": [["Au", "2a", 0, 0, 0], ["Sc", "4i", 0.2447, 0, 0.7544], ["Sc", "8j", 0.2444, 0.1637, 0.2439], ["Se", "2d", 0, 0.5, 0.5], ["Se", "4g", 0, 0.3343, 0], ["Se", "4h", 0, 0.1704, 0.5]], "relaxed_in": "r²SCAN", "starting_structure": "a calculated one from the Alexandria database"}, "values": {"sites": {"Au": {"Vzz_1e21_V_per_m2": 2.85, "asymmetry": 0.84, "Vzz_axis": "along b", "isotope": "197Au", "quadrupole_coupling_size_MHz": 37.8, "highest_NQR_line_MHz": 21.0}, "Sc1": {"Vzz_1e21_V_per_m2": -2.61, "asymmetry": 0.05, "isotope": "45Sc", "quadrupole_coupling_size_MHz": 13.9, "highest_NQR_line_MHz": 2.98}, "Sc2": {"Vzz_1e21_V_per_m2": -2.64, "asymmetry": 0.05, "isotope": "45Sc", "quadrupole_coupling_size_MHz": 14.0, "highest_NQR_line_MHz": 3.0}, "Se1": {"Vzz_1e21_V_per_m2": 2.88, "asymmetry": 0.86}, "Se2": {"Vzz_1e21_V_per_m2": 1.13, "asymmetry": 0.18}, "Se3": {"Vzz_1e21_V_per_m2": -1.82, "asymmetry": 0.26}}}, "ground_state": {"method": "r²SCAN", "program": "dft", "energy_above_hull_meV_per_atom": 11, "magnetic_order": "none"}, "notes_on_the_results": {"notes": ["At Au, a coarser mesh of k-points changes the gradient by 25%.", "By Löwdin's projections in the DFT code, Au's d orbitals hold 9.50 electrons, and dxy + dx²−y² − (dxz + dyz)/2 − dz² is 0.00, with z along the axis of Vzz. These counts move charge from anions to cations, so they compare only between sites with like neighbours, and to about 0.03 electron. A positive imbalance makes Vzz more positive, but uneven p orbitals, which aren't counted, often outweigh it.", "The gradient at Au is less sure than the known error says. Those of linear gold(I) were 11 to 38% too small, and those of square-planar gold(III) up to 1.9 mm/s off, most of all where the measured one is near zero.", "At Sc1, Sc2, Se1, Se2 and Se3, a coarser mesh of k-points may change the gradient by up to a quarter, or by 0.04 × 10²¹ V/m² where it is small.", "Where the asymmetry is near 1, Vzz's sign and axis say little."]}, "run_times": {"this_property": ["r²SCAN single point with electric field gradients (12 atoms, 768 k-points): 2.3 min on 4 vCPUs (Intel Xeon).", "r²SCAN single point with electric field gradients on a coarser k-mesh as a check (12 atoms, 360 k-points): 62 s on 4 vCPUs (Intel Xeon).", "r²SCAN single point (12 atoms, 360 k-points): 21 s on 16 vCPUs (AMD EPYC).", "Together these used 19 vCPU-minutes."]}}